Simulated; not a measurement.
{"formula": "Rb2Cu(CO3)2", "space_group": "Fdd2", "property": "magnetic ordering temperature, exchange couplings and magnons", "method": {"name": "r²SCAN+U (U = 3 eV on Cu) fit to collinear orders' energies, with a classical Monte Carlo", "program": "The DFT code and UppASD 6.0.2", "known_error": "Our tests had too few crystals with such spins to give its error."}, "notes": ["These values belong to the calculated collinear order, which may well not be the real one, and another order would have others.", "The couplings are from the energies of collinear orders, with the relaxed crystal held. 11 runs were made, in cells of up to 44 atoms. The k-meshes have 16 to 32 points.", "The Curie–Weiss temperature is much rougher than an ordering temperature, and can have the wrong sign where couplings compete.", "With the same couplings, quantum spins S would have mean-field and Curie–Weiss temperatures (S + 1)/S times as large as these classical ones.", "With a U the couplings and magnons may still be too strong. Classical spins order too low, which can hide that in the temperature.", "The remaining notes are on the crystal's structure and ground state.", "In our tests on ten oxides and oxychlorides of divalent Cu, the gap in r²SCAN with a U missed measured ones by 0.4 eV on average, and was from 1.0 too narrow to 0.4 too wide.", "r²SCAN+U can choose the wrong magnetic order, or give one to a crystal that really has none."], "caution": "Some of these results are doubtful; see the notes after them.", "structure": {"cell": {"a": 11.752, "b": 17.901, "c": 6.478}, "sites": [["Rb", "16b", 0.08, 0.2001, 0], ["Cu", "8a", 0, 0, 0.3129], ["C", "16b", 0.0851, 0.1268, 0.5022], ["O", "16b", 0.0638, 0.0922, 0.6665], ["O", "16b", 0.0823, 0.0935, 0.3232], ["O", "16b", 0.1078, 0.1982, 0.499]], "relaxed_in": "r²SCAN+U (U = 3 eV on Cu)", "starting_structure": "a guess, made by putting other elements into another crystal's structure, and relaxing or resizing it with learned potentials"}, "values": {"neel_temperature_K": null}, "ground_state": {"method": "r²SCAN+U", "program": "dft", "energy_above_hull_meV_per_atom": 0, "magnetic_order": "antiferromagnetic", "kind_of_order_is_decided_in_this_method": false}, "notes_on_the_results": {"notes": ["The fit is too poor for any of the figures below to be given as a value. Such a misfit comes from couplings of more than two spins, from orbitals that are filled differently in different orders, or from longer couplings than could be fitted.", "They are fitted to E = −Σ J e·e over pairs of unit vectors, so a positive J favours parallel spins. There are 4 couplings, out to 7.2 Å, which take in those of longer bonds. Of the couplings, 3 are too small to tell from none, and taken as none. The fit misses the energies by 0.02 meV per spin, where those energies span 0.35 meV per spin. The spins are Cu 1.0 μB, by the orders' net moments.", "The chief couplings in meV, each with the first atom's number of such neighbours and how their spins lie: Cu–Cu −0.09 (4 at 5.59 Å, opposed).", "All of one atom's couplings add up to: Cu +0.34 meV. In such a sum each counts as positive where it favours this order. In the model, parallel spins lie 0.34 meV per spin above this order, with the structure held.", "In the model this order is stable against every small turn, so no spiral, canting or other order lies lower.", "In a classical Monte Carlo (UppASD) it orders at 0.84 K, against 1.3 K in mean field. The Curie–Weiss temperature is −1.3 K for these classical spins.", "Magnons, by UppASD's linear spin-wave theory without anisotropy: their band is 0.69 meV wide, and long waves travel at 0.47 km/s in the fastest direction and 0.17 in the slowest.", "The remaining notes are on the crystal's structure and ground state.", "The magnetic order is undecided, since the lowest states are too close to rank with confidence.", "The gap depends on the order: in r²SCAN+U and on the same k-points, another state, with a net moment of 1.0 μB per formula unit, has a gap that is 0.16 eV narrower."]}, "run_times": {"this_property": ["r²SCAN+U single point, 2 runs (22 atoms, 32 k-points, spin-polarised): 47 to 50 s each on 4 vCPUs (Intel Xeon).", "r²SCAN+U single point, 9 runs (44 atoms, spin-polarised): from 15 s (16 k-points) to 44 s (18 k-points) on 16 vCPUs, summing to 4.7 min.", "UppASD, classical Heisenberg Monte Carlo temperature scan with the model's ground state and spin waves (2 spins and 4 couplings per cell, supercells of some thousands of spins): 24 s on 16 vCPUs (AMD EPYC).", "Together these used 87 vCPU-minutes."]}}